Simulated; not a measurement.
{"property": "core-level binding energies and their shifts (XPS)", "surface": "bare amorphous InGaZnO₄", "species": "Si2H6 (disilane), adsorbed whole. Its H is near enough to the surface's Ga for a long or partial bond.", "structure_from": "r²SCAN+rVV10 in our DFT code relaxed it, after a search with a learned potential. It's the lowest structure found in which the adsorbate stays whole, but the search also met a lower product of a reaction. In that functional it lies at -0.95 eV from the clean slab and the free adsorbate.", "slab": "The slab was cut from a glass that the learned potential PET-MAD-S 1.6 quenched from the melt, and that r²SCAN+rVV10 relaxed to zero stress. Its lower part is held, and carries three split water molecules. That potential placed the water, and annealed the slab, and r²SCAN+rVV10 then chose among several forms. Here its cell has 51 O, 12 Zn, 12 In, 12 Ga, 12 H and 2 Si in all, on 1.16 nm², which makes 0.86 of the added species per nm². This is one patch of 1.2 nm² of one glass, whose sites differ from each other and from other patches'.", "definition": "A binding energy is the energy that takes one electron out of that atom's core shell, with the other electrons relaxed and the nuclei held, as in the main line of an X-ray photoelectron spectrum (XPS). It counts from the clean face's vacuum level, with the substrate's own lines held where they are on the clean face, as spectra are aligned in practice. A measured spectrum counts from the sample's Fermi level, and so lies several eV lower, so it's the distances between the lines here, the substrate's included, that compare with one. A shift is this line less the other, so that a positive one is a higher binding energy. Its initial-state part is the change in the depth of the shell's Kohn–Sham level without a hole, and its final-state part is the rest, which is negative where the hole is better screened. Satellites, multiplets and vibrations are left out.", "method": "Plane-wave PAW DFT in VASP 6.6.1, in r²SCAN, HSE06 and PBEsol, all on that one structure, with a cutoff of 450 eV, real-space projectors, Gaussian smearing of 0.05 eV, the Γ point, and the Coulomb kernel cut off across the vacuum. The PAW files are O, Zn, In_d, Ga_d, H and Si_GW. Each energy is the difference of two self-consistent total energies, with and without the hole (ΔSCF). The hole is spherical and has no spin, and the rest of the core is frozen. The runs have no spin. The electron leaves the slab. Our own classical correction turns the thin slab, with a hole in every cell, into a thick solid with one hole. It treats the hole as a charge in a layered dielectric (after Komsa and Pasquarello, Phys. Rev. Lett. 110, 095505, 2013), whose permittivity is the slab's own answer to a field in r²SCAN. With a hole the bands' fillings are held, with few or no empty bands, so VASP's warnings of too few bands and of their order are expected. The energy is minimised until a step gains under 3 meV, or for at most 16 steps (twice, if those still gain over 30), in PBEsol from the ground state's orbitals, and then in each other functional from the last one's. That aims at the state which grows out of the ground state, though where the hole pulls an empty level down, electrons can drift into it. Charges are Bader's, from critic2, and count the hole's own. They're only a rough guide to a shift, since a hole makes its atom's basin swell, and the border between two atoms of one element moves easily. So a species' gain of Bader electrons overstates what the hole draws from the slab, most of all where its atom is bonded to the surface. A bond here is a distance within about 0.4 Å of the sum of two covalent radii.", "scale": "The calculation gives only differences, so each functional is made to match one measured line of each element, which no shift depends on: Si 2p3/2 at 107.1 eV in SiH4 gas (our estimate from the 107.3 eV that Ozaki et al., 2016 give for Si 2p, which we take for the doublet's centre); Ga 2p3/2 at 1116.4 eV from the Fermi level in gallium (as given by the X-Ray Data Booklet), with HSE06 made to match r²SCAN on GaMe3 gas instead; In 3d5/2 at 443.9 eV from the Fermi level in indium (as given by the X-Ray Data Booklet), with HSE06 made to match r²SCAN on InMe3 gas instead; O 1s at 539.9 eV in H2O gas (as given by Ozaki et al., 2016); Zn 2p3/2 at 1021.8 eV from the Fermi level in zinc (as given by the X-Ray Data Booklet), with HSE06 made to match r²SCAN on ZnMe2 gas instead. ", "known_errors": "Our lab check was on OH, water and small molecules on oxides, half of them on TiO₂. r²SCAN missed 14 measured shifts between two lines of one element in one sample by 0.30 eV on average, or 11% of their mean size (HSE06 by 0.31 eV and PBEsol by 0.29 eV), and by 1.1 at most, and had the right sign in 14 of the 14 of 0.2 eV or more. It missed 4 distances between lines of unlike elements by 0.34 eV on average, or 0.16% (HSE06 by 0.26 eV and PBEsol by 0.53 eV), and by 0.5 at most. That met our own marks. It had no case like this one, with such a species on this sort of substrate, so these values' errors may be larger. The scale of Ga, In and Zn is set in a metallic crystal, and carries over to other materials less well. On such scales r²SCAN's binding energies of gases were off from measurements by -0.1 to +0.1 eV for Sn, -1.2 to -0.3 eV for Ti, -1.1 to -0.3 eV for Cr, +0.3 to +0.4 eV for Fe and +0.2 to +0.9 eV for Co (at most 0.3%), and no other element was tested. A distance between such a line and another element's has that error too, and shifts between like compounds should be surer. On the molecules by which we chose the PAW files, r²SCAN's shifts differed on average from those of all-electron PySCF, whose whole core relaxes, by 0.18 eV for Si (7%; 6 molecules; 0.11 eV in the final-state part alone), 0.04 eV for Ga (2%; 4 molecules; 0.29 eV in the final-state part alone), 0.04 eV for In (2%; 3 molecules; 0.08 eV in the final-state part alone), 0.03 eV for O (2%; 8 molecules; 0.05 eV in the final-state part alone) and 0.14 eV for Zn (6%; 3 molecules; 0.29 eV in the final-state part alone). In tests on a few insulators and semiconductors, a line moved by 0.03 eV on average and 0.16 at most with the holes twice as far apart, at the same coverage (21 holes, in PBEsol); by 0.03 eV on average and 0.10 at most with a thicker slab (9 holes, in PBEsol); by 0.01 eV on average and 0.08 at most with a finer k-mesh (15 holes, in PBEsol); by 0.03 eV on average and 0.13 at most with a cutoff of 600 eV and exact projectors (9 holes, in r²SCAN). Between our thin slabs of one compound, the distance of the substrate's own lines from each other varies by up to about 0.4 eV (0.7 in SrTiO₃). No shift of a surface species from a free molecule was checked against measurements, and such a one also has the error of the face's vacuum level. The lines are for this coverage, and include the field of the species in the other cells. In three PBEsol tests outside metals, a quarter of the coverage moved a line by 0.14 to 0.37 eV, or 14 to 27% of the species' change to the vacuum level. A line also depends on its structure: bonds 0.02 Å shorter moved one molecule's Hf 4f by 0.22 eV.", "substrate": {"about": "Its own lines are of a hole on one atom near the clean slab's middle, which is only 5 Å under its outermost atoms, moved by their initial-state shifts to the mean of that element's atoms there.", "binding_energy_eV": {"In 3d5/2": {"r²SCAN": 450.38, "HSE06": 450.5, "PBEsol": 450.19}, "Ga 2p3/2": {"r²SCAN": 1123.01, "HSE06": 1123.15, "PBEsol": 1122.76}, "Zn 2p3/2": {"r²SCAN": 1027.16, "HSE06": 1027.3, "PBEsol": 1027.0}, "O 1s": {"r²SCAN": 536.04, "HSE06": 536.05, "PBEsol": 536.09}}, "standard_deviation_of_those_atoms'_levels_in_r²SCAN_eV": {"In": 0.25, "Ga": 0.2, "Zn": 0.23, "O": 0.27}, "electronic_permittivity_in_the_slab's_middle_in_r²SCAN": 4.2, "change_of_the_vacuum_level_from_the_clean_face's_in_r²SCAN_eV": -0.29}, "lines": [{"line": "Si 2p3/2", "atom": "Si1", "which_is": "Si in Si2H6 (which has no bond to the surface), bonded to 3 H and Si", "atoms_like_it_with_itself": 2, "bond_lengths_ang": {"H": [1.48, 1.49, 1.5], "Si": [2.35]}, "height_over_the_clean_face's_outermost_heavy_atom_ang": -0.1, "binding_energy_eV": {"r²SCAN": 105.93, "HSE06": 106.02, "PBEsol": 105.85}, "shifts": [{"from": "free Si2H6's Si bonded to 3 H and Si", "eV": {"r²SCAN": -0.65, "HSE06": -0.58, "PBEsol": -0.77}, "initial-state_part_in_r²SCAN_eV": 0.67, "final-state_part_in_r²SCAN_eV": -1.32}], "in_r²SCAN": {"bader_charge_without_and_with_the_hole_e": [2.04, 0.82], "species'_gain_of_bader_electrons_with_the_hole": 0.15, "range_of_the_like_atoms'_initial-state_shifts_from_this_one_eV": [0.0, 0.17], "correction_for_the_hole's_images_already_included_eV": 2.81}}], "agreement_of_the_functionals": {"shifts_whose_sign_they_agree_on": 1, "shifts_whose_sign_they_disagree_on": 0, "their_mean_span": "0.19 eV, or 30% of the shifts' mean size"}, "structure": {"about": "In Å, with z along the outward normal. The atoms with lines are numbered, and the rest of the species and the slab's nearest atoms follow.", "cell_ang": [[10.829, 0.0, 0.0], [0.318, 10.751, 0.0], [0.0, 0.0, 23.0]], "atoms": ["Si1 0.00 0.00 0.00", "H 0.24 -0.12 -1.47", "H 0.89 -0.93 0.72", "H -1.43 -0.35 0.25", "Si 0.40 2.23 0.60", "H 0.95 2.97 -0.61", "H 1.40 2.41 1.68", "H -0.83 2.99 0.96", "Ga 2.69 2.31 -1.72", "Zn -0.35 1.85 -2.92", "O 3.04 1.18 -0.32", "O 1.53 1.84 -3.10", "O -1.75 2.15 -1.63", "O 3.19 4.05 -2.04", "O 0.02 -2.00 -3.71", "O -0.35 -3.16 -0.86", "Zn -3.45 1.47 -1.47", "O -1.02 0.74 -4.38", "Ga 0.45 -3.26 -2.44", "O -3.76 -2.70 0.07", "Ga -4.34 -1.52 -1.12", "O -4.67 0.29 -0.81", "In -2.30 -3.47 -1.05", "In -1.88 -1.18 -4.06", "O -3.05 -1.85 -2.48"]}, "run_times": ["the ground state of a slab in VASP, in PBEsol and then r²SCAN and then HSE06, with its answer to a field (101 atoms): 1,511 s on 16 vCPUs (AMD EPYC).", "a core hole of a slab in VASP, in PBEsol and then r²SCAN and then HSE06 (101 atoms): 1,109 s on 16 vCPUs (AMD EPYC)."]}